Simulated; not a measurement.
{"reaction": "B(OEt)3 + HF → BF(OEt)2 + EtOH", "what": "Exchange of OEt in triethoxyborane (TEB) with HF, in the gas", "ligands": {"OEt": "ethoxo"}, "about": "Each species is calculated as one uncharged molecule in vacuum, in its lowest form found, whatever its form in a real solid, liquid or vapour. Molecules are chosen to fill series, and some have never been made.", "series": ["Exchange of OEt in M(OEt)3 with HF, in the gas", "Exchange of X in BX3 with HF, in the gas", "Exchange of OEt in B(OEt)3 with a co-reactant, in the gas"], "method": {"program": "The DFT code, in Gaussian basis sets, with all electrons and scalar relativity (X2C).", "structures": "Shapes, conformers and spins were searched with the learned potential OrbMol-v2. The lowest few of each spin were then relaxed in PBE0-D3(BJ), which also gave the harmonic vibrations. That used x2c-TZVPPall on C and H, and the energies' basis on other atoms.", "energies": "Single points on those structures, each with a search for lower electronic states, in x2c-TZVPPall (quadruple zeta from K on) with added diffuse functions, and with no counterpoise correction. Open shells are unrestricted, and so is a singlet where that lowers it. Each species has the spin that is lowest in ωB97M-V, which is the main method. ωB97M(2) is a double hybrid.", "CCSD(T)": "On restricted Hartree–Fock orbitals, in x2c-TZVPPall, plus MP2's change on going to x2c-QZVPPall with added diffuse functions. Hf to Hg instead have cc-pwCVTZ-PP and cc-pwCVQZ-PP, with core potentials. The valence is correlated, with any shells just under it, and the rest is frozen. It isn't extrapolated to a complete basis.", "thermal_terms": "An ideal gas at 1 bar, of rigid rotors with PBE0-D3(BJ)'s unscaled harmonic vibrations. The entropy of modes under about 100 cm⁻¹ is damped by Grimme's formula. Only one conformer counts, so entropies and free energies of floppy molecules are rough. All the methods share these terms, and the spin–orbit shift.", "charges_and_bond_orders": "Intrinsic charges and spin populations come from the DFT code's own form of intrinsic atomic orbitals, and bond orders are Wiberg–Mayer indices in similar orbitals.", "spin_orbit_coupling": "Only degenerate radicals' first-order lowering is counted, from their PBE0 orbitals, or for a free atom from the DFT code's built-in PBE atom."}, "check_against_measurements": "This reaction counts as unchecked, as the check had too few cases like it. On 30 measured exchange enthalpies (nearly all the mean, per ligand, of replacing all of a centre's halides, methyls or hydrides with HF or water), ωB97M-V is off by a mean of 5 kJ/mol (11%), and passes the marks that were set beforehand.", "check_of_the_search": "Of 139 random reactions that were searched again, with 2.5 times the effort and other random starts, 0 of 263 species and 2 of 32 saddles came out over 4 kJ/mol lower. The largest fall in a barrier was 41 kJ/mol (13%). The reaction enthalpies moved by a mean of 0.1 kJ/mol (0.04%). That leaves out 1 whose repeat hadn't ended.", "products_less_reactants": {"enthalpy_at_298_K_kJ_per_mol": {"ωB97M-V": -11.1, "PBE0-D3(BJ)": -11.6, "r²SCAN-D4": -14.6, "ωB97M(2)": -9.7, "CCSD(T)": -7.9}, "agreement": "The 5 values agree on its sign. They span 7 kJ/mol, or 60% of ωB97M-V's.", "its_parts_kJ_per_mol": {"ωB97M-V electronic energy": -13.0, "spin–orbit shift": 0.0, "PBE0-D3(BJ) zero-point energy": 4.9, "heating to 298 K": -3.0}, "PBE0-D3(BJ)_entropy_at_298_K_J_per_mol_K": 47, "ωB97M-V_Gibbs_energy_at_1_bar_kJ_per_mol": {"298 K": -25, "500 K": -36, "700 K": -46}, "D3(BJ)_dispersion's_part_of_PBE0's_value_kJ_per_mol": 7.6}, "barrier": {"path": "One step, in the reactant's spin, in which one molecule of the co-reactant binds to the centre, and passes a hydrogen to the leaving ligand's donor atom. No other mechanism was searched, and one may be faster. Any complex of the two reactants isn't calculated here. Where a Lewis acid meets a base such as NH3 or H2O, the barrier from their complex can be higher by 100 kJ/mol or more.", "search": "It's the lowest found in 48 tries with the learned potential OrbMol-v2, refined in PBE0-D3(BJ). Only the potential's own saddle, which lies close by, was followed downhill to both sides.", "check_against_measurements": "This kind of step is unchecked, as the check had no such case. A check on 9 measured activation energies (of β-hydride elimination from alkyls of B, Al and Ga, and of the decay of SiH4, Si2H6 and GeH4) missed its marks, as only 5 gave a saddle in PBE0. With ωB97M-V added for such saddles, 9 of the same cases give one, and ωB97M-V is off by a mean of 10 kJ/mol (6.3%), and most on Si2H6, whose saddle lies under its products. Its changes between like molecules are 83% off, and too few are clear for a verdict.", "from_the_separate_reactants_to_the_saddle_without_tunnelling": {"enthalpy_at_298_K_kJ_per_mol": {"ωB97M-V": 64.6, "PBE0-D3(BJ)": 64.9, "r²SCAN-D4": 55.2, "ωB97M(2)": 70.7, "CCSD(T)": 74.6}, "agreement": "The 5 values agree on its sign. They span 19 kJ/mol, or 30% of ωB97M-V's.", "its_parts_kJ_per_mol": {"ωB97M-V electronic energy": 69.3, "spin–orbit shift": 0.0, "PBE0-D3(BJ) zero-point energy": 0.7, "heating to 298 K": -5.4}, "PBE0-D3(BJ)_entropy_at_298_K_J_per_mol_K": -142, "ωB97M-V_Gibbs_energy_at_1_bar_kJ_per_mol": {"298 K": 107, "500 K": 137, "700 K": 166}, "D3(BJ)_dispersion's_part_of_PBE0's_value_kJ_per_mol": -6.1}, "saddle_in_PBE0-D3(BJ)": {"imaginary_wavenumber_cm⁻¹": 881, "breaking": [{"bond": "F–H", "length_Å": 1.22, "order": 0.31}, {"bond": "B–O", "length_Å": 1.521, "order": 0.7}], "forming": [{"bond": "O–H", "length_Å": 1.137, "order": 0.46}, {"bond": "B–F", "length_Å": 1.796, "order": 0.34}], "moving_hydrogen's_intrinsic_charge_e": 0.44, "centre's_intrinsic_charge_e": 0.7, "atoms_Å": "B 0.000 0.000 0.000; C -1.251 -2.434 1.948; C -0.574 -2.293 0.606; O 0.306 -1.185 0.598; H -1.865 -1.558 2.157; H -1.889 -3.320 1.959; H -0.508 -2.537 2.741; H -1.316 -2.199 -0.192; H 0.029 -3.178 0.386; C 0.889 0.232 -3.087; C -0.322 0.814 -2.410; O -0.738 -0.039 -1.330; H 0.682 -0.770 -3.464; H 1.180 0.864 -3.928; H 1.728 0.182 -2.392; H -0.117 1.810 -2.016; H -1.172 0.866 -3.091; C 0.977 1.650 2.451; C 1.711 1.178 1.217; O 0.845 1.066 0.099; H 0.488 2.607 2.267; H 1.677 1.770 3.281; H 0.214 0.928 2.746; H 2.193 0.214 1.403; H 2.484 1.894 0.932; F -1.636 0.484 0.563; H -1.567 0.331 -0.645"}}, "rates": {"method": "Transition-state theory for this one path, with no tunnelling or recrossing, for a free precursor molecule in 100 Pa of the co-reactant. It's capped where the step or its reverse would outrun the collisions of hard spheres 5 Å across. Where the two bind by over about 90 kJ/mol, most of the precursor can be held as their complex, and reacts more slowly than this. It's the forward rate alone, in the high-pressure limit, so a small molecule at a reactor's pressure can be far slower, and a surface far faster. The rates aren't checked against measurements, and an error of 10 kJ/mol changes one 8-fold at 300 °C. The methods share their entropies, whose error can be tenfold too, and isn't in the spread.", "200 °C": {"log10_of_the_rate_per_s": {"ωB97M-V": -4.6, "PBE0-D3(BJ)": -4.7, "r²SCAN-D4": -3.6, "ωB97M(2)": -5.3, "CCSD(T)": -5.7}, "spread_across_methods_in_powers_of_ten": 2.1, "in_ωB97M-V": {"set_by": "the saddle", "ΔH_kJ_per_mol": 64, "log10_of_the_prefactor_of_exp(−ΔH/RT)_per_s": 2.4}}, "300 °C": {"log10_of_the_rate_per_s": {"ωB97M-V": -3.4, "PBE0-D3(BJ)": -3.4, "r²SCAN-D4": -2.5, "ωB97M(2)": -3.9, "CCSD(T)": -4.3}, "spread_across_methods_in_powers_of_ten": 1.8, "in_ωB97M-V": {"set_by": "the saddle", "ΔH_kJ_per_mol": 64, "log10_of_the_prefactor_of_exp(−ΔH/RT)_per_s": 2.4}}, "400 °C": {"log10_of_the_rate_per_s": {"ωB97M-V": -2.4, "PBE0-D3(BJ)": -2.5, "r²SCAN-D4": -1.7, "ωB97M(2)": -2.9, "CCSD(T)": -3.2}, "spread_across_methods_in_powers_of_ten": 1.5, "in_ωB97M-V": {"set_by": "the saddle", "ΔH_kJ_per_mol": 64, "log10_of_the_prefactor_of_exp(−ΔH/RT)_per_s": 2.5}}}, "species": [{"species": "B(OEt)3", "name": "triethoxyborane (TEB)", "formula": "C6H15BO3", "spin": "singlet", "starts_relaxed": {"by the learned potential": 48, "by DFT, until clearly higher": 3}, "in_PBE0-D3(BJ)": {"bonds_to_the_centre": [{"ligand": "OEt", "count": 3, "distances_Å": {"B–O": 1.364}, "bond_order": 1.07, "relaxed_force_constant_N_per_m": 605, "ligand's_intrinsic_charge_e": -0.22}], "angles_degrees": {"O–B–O": [120]}, "centre's_charge_e": {"intrinsic": 0.67, "Bader": 2.38}, "dipole_moment_D": 0.3, "highest_filled_level_eV": -8.01, "orbital_gap_eV": 7.88, "zero_point_energy_kJ_per_mol": 575.5, "entropy_at_298_K_J_per_mol_K": 454, "strongest_harmonic_infrared_bands_[cm⁻¹,km/mol]": [[1368, 487], [1401, 212], [1456, 423], [1523, 208], [3055, 185]], "atoms_Å": "B 0.000 0.000 0.000; C -2.081 -1.975 1.423; C -0.705 -2.162 0.828; O 0.072 -0.981 0.944; H -2.635 -1.212 0.875; H -2.646 -2.909 1.373; H -2.010 -1.672 2.469; H -0.780 -2.457 -0.222; H -0.159 -2.943 1.361; C -1.979 1.853 -1.705; C -0.907 0.855 -2.074; O -0.793 -0.166 -1.097; H -1.720 2.368 -0.779; H -2.090 2.601 -2.493; H -2.940 1.353 -1.569; H -1.155 0.355 -3.013; H 0.055 1.359 -2.201; C 0.741 1.960 2.422; C 1.538 1.347 1.294; O 0.732 1.142 0.146; H 0.287 2.900 2.107; H 1.388 2.161 3.279; H -0.050 1.281 2.744; H 1.984 0.402 1.611; H 2.344 2.017 0.987"}}, {"species": "HF", "name": "hydrogen fluoride", "formula": "HF", "smiles": "F", "spin": "singlet"}, {"species": "BF(OEt)2", "name": "diethoxyfluoroborane", "formula": "C4H10BFO2", "spin": "singlet", "starts_relaxed": {"by the learned potential": 36, "by DFT, until clearly higher": 3}, "in_PBE0-D3(BJ)": {"bonds_to_the_centre": [{"ligand": "F", "count": 1, "distances_Å": {"B–F": 1.337}, "bond_order": 0.91, "relaxed_force_constant_N_per_m": 618, "ligand's_intrinsic_charge_e": -0.38}, {"ligand": "OEt", "count": 2, "distances_Å": {"B–O": 1.348}, "bond_order": 1.12, "relaxed_force_constant_N_per_m": 661, "ligand's_intrinsic_charge_e": -0.2}], "angles_degrees": {"F–B–O": [117, 121], "O–B–O": [122]}, "centre's_charge_e": {"intrinsic": 0.79, "Bader": 2.41}, "dipole_moment_D": 2.18, "highest_filled_level_eV": -8.38, "orbital_gap_eV": 8.2, "zero_point_energy_kJ_per_mol": 394.8, "entropy_at_298_K_J_per_mol_K": 404, "strongest_harmonic_infrared_bands_[cm⁻¹,km/mol]": [[1374, 178], [1407, 231], [1439, 148], [1477, 286], [1535, 250]], "atoms_Å": "B 0.000 0.000 0.000; F -0.270 0.880 0.970; C -1.275 -2.384 -1.714; C -0.701 -1.032 -2.062; O -0.894 -0.102 -1.004; H -1.169 -3.067 -2.559; H -2.335 -2.301 -1.469; H -0.753 -2.816 -0.859; H -1.208 -0.610 -2.931; H 0.363 -1.114 -2.294; C 1.708 -1.617 2.214; C 2.053 -0.642 1.114; O 1.133 -0.742 0.034; H 1.681 -2.638 1.829; H 2.455 -1.569 3.008; H 0.735 -1.383 2.649; H 3.037 -0.862 0.697; H 2.069 0.381 1.497"}}, {"species": "EtOH", "name": "ethanol", "formula": "C2H6O", "smiles": "CCO", "spin": "singlet"}], "run_times": ["search over shapes, conformers and spins, with the learned potential OrbMol-v2, 4 runs (2 to 25 atoms): 10 to 128 s each on 4 vCPUs (AMD EPYC).", "PBE0-D3(BJ) relaxations and vibrations, in the DFT code, 2 runs (18 to 25 atoms): 62 to 110 s each on 8 vCPUs (AMD EPYC).", "single points in four functionals, with PBE0's charges and bond orders, in the DFT code, 2 runs (18 to 25 atoms): 52 to 94 s each on 8 vCPUs (AMD EPYC).", "PBE0-D3(BJ) relaxations and vibrations, in the DFT code, 2 runs (2 to 9 atoms): 4 to 13 s each on 4 vCPUs (AMD EPYC).", "single points in four functionals, with PBE0's charges and bond orders, in the DFT code, 2 runs (2 to 9 atoms): 9 to 28 s each on 4 vCPUs (AMD EPYC).", "CCSD(T) in a triple-zeta basis, and MP2 in a quadruple-zeta one, in the DFT code (25 atoms): 410 s on 32 vCPUs (AMD EPYC).", "CCSD(T) in a triple-zeta basis, and MP2 in a quadruple-zeta one, in the DFT code (2 atoms): 3 s on 4 vCPUs (AMD EPYC).", "CCSD(T) in a triple-zeta basis, and MP2 in a quadruple-zeta one, in the DFT code (18 atoms): 143 s on 16 vCPUs (AMD EPYC).", "CCSD(T) in a triple-zeta basis, and MP2 in a quadruple-zeta one, in the DFT code (9 atoms): 7 s on 8 vCPUs (AMD EPYC).", "search for the saddle point, with the learned potential OrbMol-v2 (27 atoms): 617 s on 4 vCPUs (AMD EPYC).", "PBE0-D3(BJ) saddle search and vibrations, in the DFT code (27 atoms): 61 s on 16 vCPUs (AMD EPYC).", "single points in four functionals, with PBE0's charges and bond orders, in the DFT code (27 atoms): 58 s on 16 vCPUs (AMD EPYC).", "CCSD(T) in a triple-zeta basis, and MP2 in a quadruple-zeta one, in the DFT code (27 atoms): 31 s on one H200."]}